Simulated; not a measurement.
{"formula": "CeAgCl6", "space_group": "C2/m", "property": "magnetic ground state among collinear orders", "method": {"name": "r²SCAN+rVV10", "program": "dft", "known_error": "On insulators without a U in our tests, it told rightly whether a magnet has a net moment or is an antiferromagnet in 124 of 135, missed measured ordered moments by 0.4 μB on average, and gave an order to 9 of 22 that really have none. Its competing phases and elements may have used any of our builds. Put on one zero, their energies agreed within 0.13 meV per atom in nine of ten, but about one magnetic run in fifty ended in another state."}, "notes": ["The moments are spins alone, and a site's is that within a sphere whose radius is about 0.4 of its atom's shortest bond.", "A label such as Cl2 counts that element's sites, in the structure's order.", "Without a U, the gap in r²SCAN+rVV10 of a compound with moments on an open d shell can be several times too narrow."], "caution": "Some of these results are doubtful; see the notes after them.", "structure": {"cell": {"a": 6.373, "b": 10.706, "c": 6.779, "beta": 100.76}, "sites": [["Ag", "2a", 0, 0, 0], ["Ce", "2c", 0, 0, 0.5], ["Cl", "4i", 0.3534, 0, 0.7481], ["Cl", "8j", 0.1379, 0.1624, 0.2497]], "relaxed_in": "r²SCAN+rVV10", "starting_structure": "a calculated one from the Alexandria database"}, "values": {"magnetic_order": "antiferromagnetic", "kind_of_order_is_decided_in_this_method": true, "net_moment_μB_per_formula_unit": 0.0, "site_moments_μB": {"Ag": [0.35, -0.35], "Cl2": [0.12, -0.12]}, "list_of_orders": [{"order": "the ground state's order (spins opposed in none of the Ag–Ag pairs at 6.23 Å and all at 6.77 Å)", "energy_meV_per_magnetic_atom": -10.4}, {"order": "spins opposed in half of the Ag–Ag pairs at 6.23 Å and all at 6.77 Å", "energy_meV_per_magnetic_atom": -9.0}, {"order": "spins opposed in all of the Ag–Ag pairs at 6.23 Å and none at 6.77 Å", "energy_meV_per_magnetic_atom": -8.1}, {"order": "spins opposed in all of the Ag–Ag pairs at 6.23 Å and all at 6.77 Å", "energy_meV_per_magnetic_atom": -6.8}, {"order": "parallel spins", "energy_meV_per_magnetic_atom": 0}]}, "ground_state": {"method": "r²SCAN+rVV10", "program": "dft", "energy_above_hull_meV_per_atom": 85}, "notes_on_the_results": {"notes": ["By their coarse meshes of k-points, the list's energies can be several meV off.", "Spins are parallel out to 6.37 Å, and opposed in all of the Ag–Ag pairs at 6.78 Å and in all at 8.39 Å. The spins form alternating (001) layers, 6.7 Å apart. With its spins parallel, the net moment is 1.00 μB per formula unit, which counts the spin outside the spheres too.", "This is the lowest state found from 11 collinear starts. The list's distances and energies, per Ag, are from rougher runs with fewer k-points, on the structure relaxed from parallel spins. With the two compared states relaxed and with the full k-points, this state lies 10.9 meV per Ag below parallel spins. The list leaves out further states, from −4.6 up."]}}